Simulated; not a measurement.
{"material": "amorphous SiO₂/largely crystalline HfO₂ with an oxide layer of 75% Mg and 25% B", "family": "dipole layers between amorphous silica and largely crystalline hafnia", "design": {"dopant": "Mg", "codopant": "B", "share": 25}, "added_cations_1e14_per_cm2": {"B": 1.81, "Mg": 5.44}, "method": "Learned potentials made this structure. NEP89 quenched the two films, and PET-MAD relaxed them, and then, with every mass set to 25 u, melted the middle of the stack at 5000 K, held it at 3200 K for 4.5 ps, cooled it to 1400 K in 9 ps and then to 100 K, and relaxed it. r²SCAN at 500 eV (PAW, Γ point, dipole correction) then relaxed it for up to 12 steps, towards 0.12 eV/Å. Atoms tagged 0 stayed where the potentials put them, and those tagged 2 moved as one body. The undoped stacks' and crystalline oxides' values were calculated beforehand in the DFT code, with the same PAW files. A threshold shift is the vacuum step of a blank, which is the same stack with a layer of HfO₂, less this stack's.", "check_against_measurements": "This method missed its check: for six elements, differences between mean shifts were 0.32 V off, where 0.25 was allowed and predicting no change gives 0.44. That supports a large change's direction, and not its size. The other quantities are unchecked.", "limits": "There is no silicon channel, gate metal or fixed charge, and the layer was put at the interface by hand. The potentials have no explicit long-range electrostatics. PET-MAD's energies favour large dipoles more than r²SCAN's do, so it probably exaggerates differences between layers. The slab's free faces can set its gap. The melt's height is fixed by an assumed volume for each oxide, which the added thickness mostly repeats.", "note": "This is one small glass. Its step scatters from glass to glass by 0.6 to 1.2 V, depending on the layer, so only the mean of many is a prediction. A state's shares are as the DFT code divides it among the atoms, and another division would give other shares.", "zero_of_the_shifts": "The blank only adds HfO₂ to HfO₂, which should shift nothing, yet its vacuum step lies 0.26 ± 0.05 V from that of the stack with no layer, for an unknown cause. So the zero of these shifts is unsure by about that much, and those from the blank were mostly more negative than the measured ones. This layer's mean shift is negative from the blank and positive from the stack with no layer, so the calculation doesn't show which way it moves a threshold.", "threshold_shift_of_all_cells_V": {"mean": -0.248, "standard_error": 0.075, "cells": 127, "mean_from_the_stack_with_no_layer": 0.017}, "r2SCAN": {"vacuum_step_hafnia_less_silica_eV": -0.34, "slab_gap_eV": 4.238, "highest_filled_state_shares": {"Si": 0.02, "O": 0.95, "Hf": 0.01, "Mg": 0.01, "B": 0.0}, "lowest_empty_state_shares": {"Si": 0.21, "O": 0.59, "Hf": 0.17, "Mg": 0.03, "B": 0.0}, "threshold_shift_V": -1.286, "largest_force_left_eV_per_angstrom": 0.112, "dopants": {"B": {"effective_coordination_number": 2.92, "oxygen_bond_angstrom": 1.377, "share_of_its_oxygens_on_Si": 0.17, "share_of_its_oxygens_on_Hf": 0.83}, "Mg": {"effective_coordination_number": 4.49, "oxygen_bond_angstrom": 2.028, "share_of_its_oxygens_on_Si": 0.85, "share_of_its_oxygens_on_Hf": 0.25}}, "Si_O_Si_bridges": 39, "oxygens_on_one_Si": 18, "O_O_bonds": 0}, "structure_from_the_learned_potentials": {"cell_angstrom": [10.5, 10.5, 28.0], "elements": "Si Si O O Si O O Si O Si Si Si O O O O Si Si O O O O Si O O O O O Si O Si O O O O O Si O Si O Si O O O O O O O O O Si O Si Si Si Si O Si O O O O O Si Si O O O O O O Si O O O O O O Hf O O O O O Hf O O Hf O Hf O O Hf O O O Hf Hf O Hf Hf O O Hf O O O O Hf Hf O Hf Hf Hf O O O O Hf O O O O O O O Hf O Hf Hf O O Hf O O O O Hf Hf Hf O Hf O O O Mg O Mg Mg Mg O O O B O Mg O O B Mg O", "tags": "10011110111001011101001010100101101010011100011111101000111000010011101011221221211222222111112112122221121222212121111222111111212221212121112211111111111111111", "positions_angstrom": [[8.124, 4.246, 13.749], [10.06, 7.42, 6.306], [2.42, 7.739, 7.444], [3.654, 8.198, 9.812], [8.357, 2.436, 11.43], [0.756, 3.422, 9.542], [6.125, 5.276, 10.265], [6.4, 3.985, 6.852], [5.421, 10.39, 10.429], [1.553, 7.862, 17.861], [7.352, 0.163, 14.181], [7.18, 6.887, 5.999], [9.618, 8.591, 7.357], [3.091, 10.044, 12.635], [2.889, 2.609, 8.368], [0.696, 9.495, 10.196], [0.576, 3.715, 11.155], [7.52, 4.814, 9.585], [6.654, 5.325, 5.909], [10.471, 5.189, 11.29], [2.307, 5.9, 5.648], [6.117, 7.909, 5.269], [4.814, 4.741, 11.036], [0.992, 3.598, 6.842], [4.333, 3.606, 9.922], [8.722, 7.001, 5.44], [9.674, 7.674, 11.544], [6.251, 1.048, 8.416], [8.091, 9.01, 7.722], [7.478, 2.995, 12.713], [3.432, 8.661, 8.294], [2.273, 0.987, 10.48], [0.392, 0.242, 15.424], [0.709, 1.144, 8.29], [8.131, 3.519, 10.276], [4.889, 4.062, 7.422], [9.189, 6.133, 11.429], [2.571, 5.163, 8.123], [4.986, 8.916, 5.894], [1.802, 7.517, 11.531], [1.516, 0.101, 9.322], [0.531, 9.234, 13.065], [0.806, 8.001, 5.402], [0.138, 6.085, 7.066], [6.625, 2.439, 6.271], [4.081, 1.808, 11.922], [7.79, 1.076, 10.76], [8.302, 5.554, 12.685], [9.98, 2.549, 11.705], [8.458, 6.069, 9.955], [3.334, 7.337, 11.143], [2.778, 10.134, 8.287], [0.551, 8.553, 11.617], [1.266, 2.675, 8.177], [3.678, 4.028, 8.488], [6.469, 0.862, 6.791], [3.623, 5.802, 10.799], [2.693, 1.035, 12.144], [0.053, 2.541, 17.302], [7.447, 4.266, 8.051], [7.717, 10.283, 6.735], [4.834, 8.659, 7.5], [3.55, 8.438, 5.207], [6.833, 0.22, 9.766], [1.484, 5.181, 6.897], [7.299, 7.582, 7.485], [1.904, 3.808, 12.059], [7.761, 9.502, 9.222], [4.888, 4.22, 12.517], [5.354, 0.035, 5.866], [4.426, 7.757, 12.311], [2.321, 7.546, 5.829], [5.173, 7.898, 14.54], [5.196, 0.851, 18.919], [3.715, 4.427, 22.742], [6.16, 7.922, 22.79], [5.197, 9.662, 16.886], [6.48, 6.17, 20.977], [7.597, 0.922, 21.257], [7.691, 9.582, 17.205], [3.759, 6.166, 20.781], [8.028, 0.975, 19.025], [2.444, 7.933, 19.226], [9.014, 9.669, 20.78], [7.598, 4.421, 21.263], [8.968, 7.922, 22.738], [3.714, 0.922, 22.732], [2.349, 7.919, 21.259], [6.156, 0.917, 22.782], [2.954, 4.264, 13.742], [7.476, 2.851, 17.312], [1.763, 4.398, 15.281], [9.011, 9.61, 18.684], [5.229, 6.315, 16.768], [8.962, 0.924, 22.734], [1.584, 1.499, 13.196], [1.393, 4.287, 17.239], [10.262, 6.169, 22.366], [10.235, 4.771, 18.307], [2.349, 4.421, 21.264], [5.014, 9.667, 22.361], [6.479, 2.672, 20.975], [1.234, 9.67, 20.979], [6.293, 8.135, 16.222], [2.646, 0.841, 19.021], [6.159, 4.417, 22.793], [0.106, 0.117, 18.405], [9.008, 2.675, 20.781], [5.011, 6.168, 22.369], [2.346, 0.922, 21.262], [3.758, 2.678, 20.783], [8.933, 6.271, 18.63], [7.6, 7.919, 21.263], [3.968, 2.564, 18.632], [1.23, 6.169, 20.972], [7.818, 4.576, 19.097], [2.161, 6.41, 17.323], [7.961, 7.915, 19.247], [9.013, 2.882, 18.562], [8.966, 4.427, 22.739], [3.762, 9.667, 20.777], [1.229, 2.67, 20.972], [10.42, 7.806, 18.083], [4.932, 7.88, 18.82], [5.091, 4.332, 18.323], [2.611, 4.428, 19.054], [1.366, 0.861, 17.102], [8.79, 0.604, 13.553], [10.261, 9.669, 22.368], [4.016, 6.14, 18.517], [0.91, 7.917, 22.789], [0.905, 0.922, 22.791], [5.011, 2.67, 22.368], [2.202, 9.208, 17.18], [0.909, 4.418, 22.789], [4.855, 2.049, 16.729], [3.718, 7.92, 22.731], [3.983, 9.636, 18.599], [10.26, 2.67, 22.366], [6.565, 0.862, 17.324], [6.126, 0.384, 13.171], [6.591, 4.74, 16.852], [6.485, 9.668, 20.969], [9.008, 6.172, 20.781], [3.585, 6.161, 13.886], [4.215, 1.503, 9.968], [4.08, 2.76, 14.611], [1.954, 10.292, 14.264], [4.96, 9.73, 12.255], [10.258, 1.902, 13.942], [7.784, 6.385, 16.959], [9.482, 3.662, 14.297], [6.97, 4.52, 14.87], [4.398, 7.214, 13.679], [7.641, 9.092, 14.69], [5.512, 2.348, 13.209], [2.521, 2.657, 17.242], [6.973, 1.121, 15.409], [3.944, 1.855, 15.676], [9.648, 9.549, 14.392], [3.082, 0.796, 15.639]]}, "structure_after_r2SCAN": {"cell_angstrom": [10.5, 10.5, 28.0], "elements": "Si Si O O Si O O Si O Si Si Si O O O O Si Si O O O O Si O O O O O Si O Si O O O O O Si O Si O Si O O O O O O O O O Si O Si Si Si Si O Si O O O O O Si Si O O O O O O Si O O O O O O Hf O O O O O Hf O O Hf O Hf O O Hf O O O Hf Hf O Hf Hf O O Hf O O O O Hf Hf O Hf Hf Hf O O O O Hf O O O O O O O Hf O Hf Hf O O Hf O O O O Hf Hf Hf O Hf O O O Mg O Mg Mg Mg O O O B O Mg O O B Mg O", "tags": "10011110111001011101001010100101101010011100011111101000111000010011101011221221211222222111112112122221121222212121111222111111212221212121112211111111111111111", "positions_angstrom": [[8.213, 4.334, 13.616], [10.06, 7.42, 6.306], [2.42, 7.739, 7.444], [3.682, 8.208, 9.785], [8.45, 2.466, 11.379], [0.748, 3.476, 9.481], [6.192, 5.371, 10.163], [6.4, 3.985, 6.852], [5.466, 10.362, 10.409], [1.778, 8.1, 17.501], [7.502, 0.314, 13.932], [7.18, 6.887, 5.999], [9.618, 8.591, 7.357], [3.21, 10.1, 12.581], [2.889, 2.609, 8.368], [0.754, 9.51, 10.19], [0.628, 3.777, 11.087], [7.6, 4.869, 9.546], [6.654, 5.325, 5.909], [10.539, 5.253, 11.23], [2.307, 5.9, 5.648], [6.117, 7.909, 5.269], [4.908, 4.798, 10.936], [0.992, 3.598, 6.842], [4.415, 3.624, 9.875], [8.722, 7.001, 5.44], [9.742, 7.735, 11.503], [6.251, 1.048, 8.416], [8.091, 9.01, 7.722], [7.562, 3.06, 12.633], [3.432, 8.661, 8.294], [2.338, 1.014, 10.439], [0.475, 0.452, 15.272], [0.709, 1.144, 8.29], [8.222, 3.595, 10.26], [4.889, 4.062, 7.422], [9.26, 6.202, 11.337], [2.571, 5.163, 8.123], [4.986, 8.916, 5.894], [1.868, 7.518, 11.522], [1.547, 0.126, 9.32], [0.662, 9.256, 13.045], [0.806, 8.001, 5.402], [0.138, 6.085, 7.066], [6.625, 2.439, 6.271], [4.179, 1.878, 11.826], [7.846, 1.148, 10.657], [8.338, 5.634, 12.556], [10.073, 2.59, 11.629], [8.553, 6.132, 9.852], [3.387, 7.341, 11.1], [2.778, 10.134, 8.287], [0.633, 8.575, 11.602], [1.266, 2.675, 8.177], [3.678, 4.028, 8.488], [6.469, 0.862, 6.791], [3.666, 5.811, 10.724], [2.809, 1.091, 12.083], [0.278, 2.786, 17.043], [7.447, 4.266, 8.051], [7.717, 10.283, 6.735], [4.834, 8.659, 7.5], [3.55, 8.438, 5.207], [6.869, 0.226, 9.76], [1.484, 5.181, 6.897], [7.299, 7.582, 7.485], [2.002, 3.858, 11.902], [7.795, 9.507, 9.219], [5.032, 4.307, 12.415], [5.354, 0.035, 5.866], [4.543, 7.774, 12.175], [2.321, 7.546, 5.829], [5.319, 8.101, 14.337], [5.438, 1.107, 18.639], [3.959, 4.703, 22.4], [6.404, 8.198, 22.448], [5.422, 9.951, 16.565], [6.724, 6.446, 20.636], [7.841, 1.198, 20.915], [7.926, 9.844, 16.894], [4.003, 6.442, 20.439], [8.274, 1.229, 18.705], [2.679, 8.201, 18.862], [9.258, 9.945, 20.439], [7.842, 4.697, 20.922], [9.212, 8.198, 22.396], [3.958, 1.198, 22.391], [2.592, 8.195, 20.917], [6.399, 1.193, 22.44], [3.069, 4.395, 13.545], [7.697, 3.071, 17.024], [1.818, 4.593, 14.999], [9.254, 9.881, 18.365], [5.427, 6.509, 16.503], [9.206, 1.2, 22.392], [1.697, 1.565, 13.111], [1.586, 4.539, 16.963], [10.506, 6.445, 22.024], [10.434, 5.016, 18.023], [2.593, 4.697, 20.922], [5.257, 9.944, 22.019], [6.723, 2.948, 20.633], [1.478, 9.946, 20.637], [6.481, 8.349, 16.018], [2.882, 1.101, 18.68], [6.403, 4.693, 22.451], [0.387, 0.349, 18.223], [9.251, 2.951, 20.439], [5.255, 6.444, 22.027], [2.589, 1.198, 20.92], [4.002, 2.954, 20.441], [9.172, 6.565, 18.29], [7.844, 8.195, 20.921], [4.203, 2.825, 18.328], [1.474, 6.445, 20.63], [8.016, 4.873, 18.721], [2.367, 6.641, 16.988], [8.193, 8.189, 18.907], [9.227, 3.152, 18.258], [9.21, 4.703, 22.397], [4.005, 9.943, 20.435], [1.472, 2.946, 20.63], [10.647, 8.052, 17.713], [5.175, 8.155, 18.425], [5.31, 4.58, 18.108], [2.826, 4.7, 18.737], [1.557, 1.133, 16.872], [8.941, 0.708, 13.28], [10.505, 9.945, 22.026], [4.22, 6.4, 18.207], [1.154, 8.194, 22.447], [1.148, 1.198, 22.449], [5.254, 2.946, 22.026], [2.394, 9.424, 16.78], [1.153, 4.694, 22.447], [5.067, 2.272, 16.466], [3.962, 8.196, 22.39], [4.218, 9.912, 18.253], [10.504, 2.946, 22.024], [6.8, 1.11, 17.03], [6.245, 0.495, 12.968], [6.811, 4.98, 16.677], [6.728, 9.944, 20.628], [9.252, 6.448, 20.439], [3.75, 6.269, 13.816], [4.302, 1.499, 9.902], [4.151, 2.927, 14.422], [2.079, 10.347, 14.208], [5.071, 9.711, 12.26], [10.389, 2.011, 13.829], [7.99, 6.67, 16.647], [9.585, 3.77, 14.14], [7.074, 4.662, 14.718], [4.55, 7.312, 13.561], [7.762, 9.251, 14.464], [5.618, 2.439, 13.101], [2.762, 2.938, 16.916], [7.181, 1.357, 15.106], [4.062, 2.065, 15.504], [9.76, 9.705, 14.283], [3.248, 0.966, 15.492]]}, "run_times": ["melt and quench of 2 cells with the learned potential PET-MAD, 64 runs (161 atoms): 2,740 to 5,607 s each on 4 vCPUs (AMD EPYC, Intel Xeon).", "r²SCAN relaxation, 128 runs (161 atoms): 110 to 922 s each on 16 vCPUs (AMD EPYC, Intel Xeon).", "HSE06 single point, 4 runs (161 atoms): 529 to 701 s each on 16 vCPUs (AMD EPYC, Intel Xeon)."]}